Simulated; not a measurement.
{"formula": "SrCaPd2In4", "space_group": "Amm2", "property": "Bader charges", "method": {"name": "r²SCAN, with Bader's analysis of the density", "program": "our DFT code", "known_error": "In our tests on over 100 crystals, our DFT code's and VASP's mean charges of an element differed by 0.01 e in the median, and by about 0.3 e at most, in perchlorates, where our DFT code's match a calculation with all the electrons."}, "notes": ["Sites are numbered by element in the order of the structure's list, and are given only where an element's atoms differ by 0.05 e or more.", "A Bader charge is not an oxidation state: in a salt it's usually smaller, and in an alloy it also counts how the atoms share the space.", "Our own script averages the atoms' charges, and gives any maximum of the density on a bond between two like atoms of a non-metal or metalloid to those atoms.", "Electrons between the atoms, as in an electride, count as an atom's unless the density has a maximum there."], "structure": {"cell": {"a": 7.868, "b": 4.522, "c": 10.635}, "sites": [["Sr", "2a", 0, 0, 0], ["Ca", "2b", 0.5, 0, 0.1268], ["Pd", "2a", 0, 0, 0.2815], ["Pd", "2b", 0.5, 0, 0.8465], ["In", "4c", 0.2006, 0, 0.7111], ["In", "4c", 0.3078, 0, 0.4138]], "relaxed_in": "r²SCAN", "starting_structure": "a calculated one from the Open Quantum Materials Database"}, "values": {"mean_charges_e": {"Sr": 1.34, "Ca": 1.39, "Pd": -1.11, "In": -0.13}, "charges_of_unlike_sites_e": {"Pd1": -1.06, "Pd2": -1.16}, "mean_basin_volumes_Å3": {"Sr": 19.2, "Ca": 15.0, "Pd": 24.6, "In": 26.4}}, "ground_state": {"method": "r²SCAN", "program": "our DFT code", "energy_above_hull_meV_per_atom": 4, "magnetic_order": "none"}, "run_times": {"this_property": ["Our DFT code, r²SCAN single point with Bader charges (8 atoms, 540 k-points): 40 s on 4 vCPUs (AMD EPYC)."]}}